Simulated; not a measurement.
{"formula": "Rh4PdPt3", "space_group": "C2/m", "property": "relaxed structure and formation energy", "method": {"name": "r²SCAN", "program": "dft", "known_error": "On alloys and other crystals with few anions or none in our tests, it missed measured formation enthalpies by 0.05 eV per atom and volumes by 1.5% on average. Its competing phases and elements may have used any of our builds. Put on one zero, their energies agreed within 0.13 meV per atom in nine of ten, but about one magnetic run in fifty ended in another state."}, "notes": ["A learned potential took the relaxation's first steps, and DFT finished it. No distortion of lower symmetry was looked for, except any that an order of spins or orbitals brings, so the crystal may be unstable against one.", "The values with spin–orbit coupling rest on a further run, with no atom moved and the spins started along c. All the others leave it out.", "The hull is built from a list of measured and predicted phases of these elements, in the same method. Most of those were relaxed by a learned potential and then loosely by DFT, which in a few left the potential's cell as it was.", "In our tests the cohesive energies of 22 transition metals missed by 0.4 eV per atom on average, and a compound carries its elements' errors in proportion.", "The states at the Fermi level are averaged over about 0.1 eV.", "A label such as Rh1 counts that element's sites, in the structure's order.", "The formation energy is relative to fcc Rh, fcc Pd (ferromagnetic in r²SCAN, unlike the real metal; the moments lower that metal by about 10 meV per Pd atom) and fcc Pt.", "Our list of phases has no other structure of this formula, so none was compared."], "caution": "Some of these results are doubtful; see the notes after them.", "values": {"formation_energy_eV_per_atom": 0.01, "energy_above_hull_meV_per_atom": 39, "cohesive_energy_eV_per_atom": 5.35, "band_gap_eV": 0.0, "states_at_fermi_level_per_eV_per_atom": 1.66, "unenhanced_sommerfeld_coefficient_mJ_per_K2_per_mol_of_atoms": 3.9, "density_g_per_cm3": 15.85, "volume_Å3_per_atom": 14.45, "magnetic_order": "antiferromagnetic", "kind_of_order_is_decided_in_this_method": false, "net_moment_μB_per_formula_unit": 0.0, "formation_energy_with_spin_orbit_eV_per_atom": 0.001, "band_gap_with_spin_orbit_eV": 0.0, "states_at_fermi_level_with_spin_orbit_per_eV_per_atom": 1.65, "dimensions_of_bonding": 3, "is_polar": false, "nearest_neighbours_Å": {"Rh–Pd": 2.73, "Rh–Pt": 2.73}, "neighbours": {"Rh1": "7 Pt (6 at 2.73 and 1 at 2.74 Å), 1 Pd at 2.73 Å and 4 Rh at 2.74 Å [cuboctahedron]", "Rh2": "5 Pt (4 at 2.73 and 1 at 2.74 Å), 3 Pd at 2.73 Å and 4 Rh at 2.74 Å [cuboctahedron]", "Pd": "8 Rh at 2.73 Å and 4 Pt at 2.74 Å [cuboctahedron]", "Pt1": "8 Rh at 2.73 Å and 4 Pt at 2.74 Å [cuboctahedron]", "Pt2": "8 Rh (6 at 2.73 and 2 at 2.74 Å), 2 Pt at 2.74 Å and 2 Pd at 2.74 Å [cuboctahedron]"}, "shortest_distances_of_other_pairs_Å": {"Pd–Pd": 3.87}, "lowest_mixture_of_other_formulas": [{"formula": "Rh3Pt", "space_group": "I4/mmm", "share_of_atoms": 0.5, "formation_energy_eV_per_atom": -0.023, "structure_is_from": "the Materials Project"}, {"formula": "PdPt", "space_group": "R-3m", "share_of_atoms": 0.25, "formation_energy_eV_per_atom": -0.04, "structure_is_from": "the Materials Project"}, {"formula": "RhPt", "space_group": "I4_1/amd", "share_of_atoms": 0.25, "formation_energy_eV_per_atom": -0.029, "structure_is_from": "Alexandria"}], "energy_above_that_mixture_meV_per_atom": 39}, "structure": {"cell": {"a": 8.621, "b": 3.875, "c": 7.747, "beta": 116.67}, "sites": [["Rh", "4i", 0.2496, 0, 0.3748], ["Rh", "4i", 0.25, 0, 0.8751], ["Pd", "2a", 0, 0, 0], ["Pt", "2c", 0, 0, 0.5], ["Pt", "4i", 0.4992, 0, 0.2499]], "relaxed_in": "r²SCAN", "before_relaxation": {"source": "a calculated one from the Alexandria database", "space_group": "C2/m", "cell": {"a": 8.694, "b": 3.91, "c": 7.826, "beta": 116.67}, "sites": [["Rh", "4i", 0.2496, 0, 0.3747], ["Rh", "4i", 0.25, 0, 0.875], ["Pd", "2a", 0, 0, 0], ["Pt", "2c", 0, 0, 0.5], ["Pt", "4i", 0.4993, 0, 0.2502]]}}, "notes_on_the_results": {"notes": ["The magnetic order is undecided, since the lowest states are too close to rank with confidence. Only some starts reach its moments, and DFT often gives such a metal moments that the real one lacks, so this one's may not be real.", "The moments vanish in a run with spin–orbit coupling, so the magnetic order that is given may exist only without it."]}, "run_times": {"relaxation_and_ground_state": ["The learned potential PET-MAD, first guess at the structure, which DFT may not use (8 atoms): 12 s on 4 vCPUs (AMD EPYC).", "r²SCAN single point, 22 runs (8 atoms): from 13 s (320 k-points, light settings) to 79 s (288 k-points, spin-polarised, light settings) on 4 vCPUs (AMD EPYC), summing to 12 min.", "r²SCAN single point, 26 runs: from 10 s (8 atoms, 864 k-points) to 70 s (16 atoms, 432 k-points, spin-polarised) on 16 vCPUs (AMD EPYC), summing to 12 min.", "r²SCAN relaxation, 5 runs: from 12 s (8 atoms, 375 k-points, 5 steps) to 82 s (16 atoms, 432 k-points, spin-polarised, 4 steps) on 16 vCPUs (AMD EPYC), summing to 3.2 min.", "r²SCAN single point (16 atoms, 150 k-points, spin-polarised, light settings): 89 s on 16 vCPUs (AMD EPYC).", "r²SCAN single point with band energies (16 atoms, 432 k-points, bands at 306 k-points, spin-polarised): 1.9 min on 16 vCPUs (AMD EPYC).", "r²SCAN single point with density of states (16 atoms, 80 k-points, 640-point k-mesh for the density of states, spin-polarised): 37 s on 16 vCPUs (AMD EPYC).", "r²SCAN+SOC single point with density of states, 2 runs (16 atoms, 80 k-points, 640-point k-mesh for the density of states): 2.9 to 3.1 min each on 16 vCPUs (AMD EPYC).", "r²SCAN+SOC single point with density of states (16 atoms, 80 k-points, 640-point k-mesh for the density of states): 17 min on 32 vCPUs (AMD EPYC).", "Together these used 17 vCPU-hours."]}}